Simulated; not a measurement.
{"material": "amorphous Si₀.₈Hf₀.₂O₂ on Si", "family": "amorphous insulators on silicon, germanium and other cubic channels", "design": {"channel": "Si", "host": "Si", "guest": "Hf", "share": 0.2, "nitrogen": 0}, "what": "one cell of amorphous Si₀.₈Hf₀.₂O₂", "formula": "Hf7O70Si28", "method": "Quenched from the melt with the learned potential PET-MAD, which also gave the vibrations, and relaxed with its cell in r²SCAN (our DFT code). The gap with vibrations is from one snapshot, so its difference from the gap at rest is noisy. A gap is at Γ. It passes over one filled level for every 20 anions, and up to as many empty ones that are spread over fewer than ten atoms. The optical permittivity is from r²SCAN in VASP.", "check_against_measurements": {"summary": "This method failed its check, against internal photoemission from one group on 12 channels and photoemission from seven groups on silicon. Between channels, a change in the insulator's conduction edge over the channel's valence edge was 0.68 eV off (root mean square), where 0.5 was allowed and predicting no change gives 0.70. A change of insulator was 0.69 eV off for electrons, against 0.64, and 0.87 for holes, against 0.92. Without silica, both were about twice as far off as predicting no change. Against internal photoemission, the conduction edges of insulators other than silica lay 0.5 eV too low on silicon, on average, and 0.5 eV too high on germanium. Barriers for holes were 0.7 eV too high on average, and Al₂O₃'s and HfO₂'s on silicon 0.9 to 2.3 eV too high. Nine of the alloy channels weren't compared, SiGe among them. The channel's gap, which the barrier for electrons subtracts, is unchecked, as are the density, the permittivity and the bonds.", "properties": {}}, "caveats": ["By our own rule, a cell is partly crystallised if its cations' strongest Bragg peak is over half a perfect crystal's. Glassy ones have 0.15 to 0.4 of it, and some lie between.", "The hybrid's gaps of these glasses can miss those of real films by about 2 eV either way. Silica's is 9.9 eV against a measured 8.9 (Afanas'ev and Stesmans, 2000)."], "quench_ps": 13.8, "partly_crystallised": false, "density_g_cm3": 3.282, "optical_permittivity_zz": 2.362, "gap_ev": {"r2scan": 5.658, "hse06": 6.757, "dielectric_dependent_pbe0": 9.243, "dielectric_dependent_pbe0_with_vibrations": 8.845}, "cations": {"Hf": {"anions_around": 5.286, "median_bond_angstrom": 1.997}, "Si": {"anions_around": 4.0, "median_bond_angstrom": 1.62}}, "largest_force_left_ev_angstrom": 0.032, "structure_from_learned_potential": {"lattice_angstrom": [[11.654, 0.0, 0.0], [0.0, 11.654, 0.0], [0.0, 0.0, 11.654]], "sites_fractional": [["O", 0.8695, 0.2521, 0.3817], ["Hf", 0.784, 0.3652, 0.4662], ["Si", 0.6401, 0.9082, 0.2514], ["O", 0.2505, 0.3585, 0.2504], ["Si", 0.1571, 0.6239, 0.5197], ["Si", 0.9399, 0.1773, 0.2919], ["O", 0.1074, 0.9142, 0.2211], ["O", 0.5419, 0.827, 0.5555], ["O", 0.513, 0.0904, 0.0572], ["O", 0.3773, 0.1251, 0.2337], ["O", 0.6927, 0.4561, 0.3473], ["O", 0.9688, 0.9882, 0.8004], ["O", 0.933, 0.956, 0.0858], ["Si", 0.499, 0.2187, 0.0019], ["O", 0.9777, 0.2117, 0.9497], ["Si", 0.275, 0.8914, 0.9761], ["Hf", 0.8511, 0.8096, 0.517], ["Si", 0.2955, 0.6219, 0.9216], ["Hf", 0.6808, 0.6284, 0.2564], ["Si", 0.3231, 0.2353, 0.6189], ["O", 0.559, 0.055, 0.5361], ["O", 0.9835, 0.8293, 0.3848], ["O", 0.1066, 0.3918, 0.9183], ["O", 0.666, 0.9136, 0.3883], ["O", 0.605, 0.2646, 0.925], ["Si", 0.0859, 0.4948, 0.0094], ["Si", 0.2658, 0.8304, 0.6471], ["O", 0.3065, 0.9898, 0.8817], ["O", 0.2998, 0.9507, 0.5848], ["Si", 0.3018, 0.4862, 0.6836], ["O", 0.1156, 0.6273, 0.3872], ["O", 0.1911, 0.584, 0.0053], ["O", 0.0578, 0.247, 0.2715], ["O", 0.3843, 0.2083, 0.9241], ["O", 0.0975, 0.0439, 0.6287], ["Si", 0.0542, 0.9445, 0.3453], ["O", 0.1365, 0.8877, 0.002], ["Si", 0.0491, 0.9341, 0.702], ["Si", 0.6236, 0.9344, 0.519], ["O", 0.0472, 0.5819, 0.5973], ["O", 0.8368, 0.6596, 0.5958], ["O", 0.776, 0.0675, 0.9831], ["O", 0.997, 0.7446, 0.1259], ["Si", 0.3039, 0.1248, 0.8493], ["Si", 0.2028, 0.0403, 0.5382], ["O", 0.8085, 0.7111, 0.3701], ["O", 0.2053, 0.7498, 0.5524], ["O", 0.5861, 0.6435, 0.7021], ["O", 0.0719, 0.4391, 0.1382], ["Si", 0.541, 0.598, 0.0121], ["O", 0.85, 0.6023, 0.1742], ["O", 0.8743, 0.1593, 0.1705], ["O", 0.4457, 0.2532, 0.5559], ["O", 0.8184, 0.7319, 0.9726], ["O", 0.4763, 0.3092, 0.1048], ["Si", 0.6549, 0.2792, 0.7954], ["O", 0.1642, 0.86, 0.7407], ["Si", 0.5658, 0.4869, 0.4076], ["Si", 0.8261, 0.0438, 0.1093], ["O", 0.1615, 0.9864, 0.4185], ["O", 0.3057, 0.7619, 0.9317], ["O", 0.9139, 0.5233, 0.4206], ["Si", 0.4307, 0.0253, 0.152], ["O", 0.7858, 0.2359, 0.786], ["O", 0.5101, 0.9474, 0.233], ["O", 0.2604, 0.5394, 0.5621], ["O", 0.5821, 0.19, 0.7173], ["O", 0.67, 0.2524, 0.5169], ["O", 0.6608, 0.7833, 0.2018], ["O", 0.5506, 0.6175, 0.3695], ["Hf", 0.9601, 0.6565, 0.3141], ["Si", 0.5213, 0.7741, 0.6818], ["Si", 0.9164, 0.5497, 0.5618], ["O", 0.9697, 0.5658, 0.9831], ["O", 0.5814, 0.5574, 0.1362], ["O", 0.4744, 0.3933, 0.3677], ["O", 0.2663, 0.3501, 0.6752], ["O", 0.9758, 0.8549, 0.6173], ["O", 0.862, 0.4302, 0.6048], ["O", 0.6431, 0.4098, 0.7467], ["O", 0.5564, 0.7381, 0.9929], ["O", 0.7297, 0.9944, 0.1922], ["O", 0.3403, 0.9373, 0.0907], ["Si", 0.1075, 0.2554, 0.9495], ["Hf", 0.4017, 0.2925, 0.2524], ["Hf", 0.6738, 0.7205, 0.8775], ["Si", 0.5716, 0.5035, 0.675], ["O", 0.6353, 0.5597, 0.9149], ["O", 0.5936, 0.839, 0.7789], ["O", 0.2449, 0.1719, 0.5215], ["O", 0.3821, 0.7699, 0.6978], ["O", 0.4114, 0.5643, 0.9726], ["O", 0.7436, 0.9201, 0.5869], ["Si", 0.0449, 0.8783, 0.1039], ["Hf", 0.8767, 0.1172, 0.8611], ["O", 0.9622, 0.0487, 0.3422], ["O", 0.1652, 0.2433, 0.0755], ["Si", 0.9006, 0.6611, 0.0558], ["O", 0.3401, 0.1397, 0.7178], ["Si", 0.1348, 0.3225, 0.1867], ["Si", 0.5668, 0.187, 0.5796], ["O", 0.265, 0.5648, 0.795], ["O", 0.1751, 0.1752, 0.8608], ["O", 0.4387, 0.4804, 0.6905], ["O", 0.6072, 0.4807, 0.5422]]}, "structure_after_r2scan": {"lattice_angstrom": [[11.883, 0.035, -0.023], [0.035, 11.335, -0.201], [-0.023, -0.201, 11.858]], "sites_fractional": [["O", 0.8694, 0.2492, 0.3864], ["Hf", 0.7788, 0.363, 0.4681], ["Si", 0.6481, 0.9084, 0.2475], ["O", 0.2502, 0.364, 0.2429], ["Si", 0.152, 0.6157, 0.5211], ["Si", 0.9445, 0.1844, 0.2922], ["O", 0.1128, 0.9051, 0.2231], ["O", 0.5479, 0.8227, 0.5629], ["O", 0.5121, 0.095, 0.0486], ["O", 0.3883, 0.1325, 0.2306], ["O", 0.6919, 0.4507, 0.3468], ["O", 0.968, 0.9888, 0.7964], ["O", 0.9435, 0.9605, 0.0883], ["Si", 0.4935, 0.2258, 0.998], ["O", 0.9757, 0.2102, 0.9465], ["Si", 0.2772, 0.8934, 0.9796], ["Hf", 0.8543, 0.8123, 0.512], ["Si", 0.2949, 0.6203, 0.9234], ["Hf", 0.6841, 0.6234, 0.252], ["Si", 0.328, 0.2299, 0.6262], ["O", 0.5536, 0.051, 0.5291], ["O", 0.9835, 0.8274, 0.3803], ["O", 0.1083, 0.3902, 0.9211], ["O", 0.6564, 0.9048, 0.3838], ["O", 0.5945, 0.2702, 0.9197], ["Si", 0.0849, 0.4999, 0.0082], ["Si", 0.2663, 0.8276, 0.6486], ["O", 0.307, 0.9893, 0.8861], ["O", 0.2979, 0.947, 0.5849], ["Si", 0.3019, 0.4855, 0.6827], ["O", 0.1103, 0.6181, 0.3909], ["O", 0.1871, 0.5915, 0.0011], ["O", 0.0538, 0.2661, 0.2743], ["O", 0.3775, 0.2158, 0.9265], ["O", 0.1003, 0.0474, 0.6308], ["Si", 0.0579, 0.9412, 0.3438], ["O", 0.1421, 0.887, 0.0074], ["Si", 0.0506, 0.936, 0.6991], ["Si", 0.6224, 0.9294, 0.5144], ["O", 0.0428, 0.5803, 0.5967], ["O", 0.8375, 0.6635, 0.5899], ["O", 0.7809, 0.0625, 0.9906], ["O", 0.9944, 0.7429, 0.1213], ["Si", 0.3025, 0.1253, 0.8508], ["Si", 0.2023, 0.0377, 0.5407], ["O", 0.8121, 0.7067, 0.3664], ["O", 0.2073, 0.7414, 0.5556], ["O", 0.5862, 0.6458, 0.709], ["O", 0.0746, 0.4514, 0.1375], ["Si", 0.5338, 0.5959, 0.0154], ["O", 0.8509, 0.5964, 0.1706], ["O", 0.8786, 0.1672, 0.1727], ["O", 0.4474, 0.2537, 0.5661], ["O", 0.8083, 0.727, 0.978], ["O", 0.4742, 0.3198, 0.1024], ["Si", 0.6501, 0.2777, 0.7952], ["O", 0.1637, 0.8609, 0.7383], ["Si", 0.5701, 0.4913, 0.4073], ["Si", 0.8339, 0.0446, 0.1142], ["O", 0.1605, 0.9813, 0.4223], ["O", 0.3102, 0.7625, 0.931], ["O", 0.9119, 0.5169, 0.4211], ["Si", 0.4393, 0.0297, 0.1456], ["O", 0.78, 0.2371, 0.7971], ["O", 0.5244, 0.953, 0.2181], ["O", 0.2488, 0.5248, 0.5639], ["O", 0.5878, 0.1799, 0.7143], ["O", 0.6664, 0.2501, 0.5175], ["O", 0.6705, 0.7796, 0.1954], ["O", 0.5599, 0.6239, 0.3672], ["Hf", 0.9597, 0.6457, 0.3132], ["Si", 0.5214, 0.7786, 0.6878], ["Si", 0.9151, 0.5481, 0.5602], ["O", 0.9669, 0.5637, 0.9795], ["O", 0.5796, 0.555, 0.1351], ["O", 0.4757, 0.398, 0.3695], ["O", 0.2729, 0.346, 0.6878], ["O", 0.9788, 0.8576, 0.6102], ["O", 0.8585, 0.4295, 0.6039], ["O", 0.6335, 0.407, 0.7406], ["O", 0.5476, 0.7404, 0.0007], ["O", 0.7453, 0.993, 0.2013], ["O", 0.3445, 0.9408, 0.0917], ["Si", 0.104, 0.2516, 0.9503], ["Hf", 0.4021, 0.3043, 0.2469], ["Hf", 0.6625, 0.723, 0.8871], ["Si", 0.5682, 0.5049, 0.6705], ["O", 0.6234, 0.5578, 0.9157], ["O", 0.589, 0.8458, 0.7883], ["O", 0.2497, 0.1699, 0.5275], ["O", 0.3841, 0.7725, 0.6979], ["O", 0.4054, 0.5598, 0.979], ["O", 0.744, 0.9256, 0.5763], ["Si", 0.0502, 0.8758, 0.1053], ["Hf", 0.8708, 0.1142, 0.865], ["O", 0.9739, 0.0531, 0.3349], ["O", 0.1537, 0.24, 0.0774], ["Si", 0.8961, 0.659, 0.0554], ["O", 0.3429, 0.1335, 0.7225], ["Si", 0.1323, 0.33, 0.1855], ["Si", 0.5666, 0.1842, 0.5797], ["O", 0.2691, 0.5648, 0.7959], ["O", 0.1738, 0.1709, 0.862], ["O", 0.436, 0.4907, 0.6735], ["O", 0.6104, 0.4865, 0.5402]]}, "run_times": ["r²SCAN and HSE06 on the channel's crystal in our DFT code (8 atoms): 26 s on 16 vCPUs (Intel Xeon).", "melt, quench and vibrations of the glass with PET-MAD, 6 runs (105 atoms): 878 to 936 s each on 4 vCPUs (Intel Xeon).", "r²SCAN relaxation of the glass in our DFT code, 6 runs (105 atoms): 92 to 231 s each on 16 vCPUs (AMD EPYC, Intel Xeon).", "levels of the glass in our DFT code, once with HSE06 and twice with dielectric-dependent PBE0, 6 runs (105 atoms): 227 to 608 s each on 16 vCPUs (AMD EPYC, Intel Xeon).", "melt and quench of the insulator on the channel with PET-MAD, 10 runs (224 atoms): 897 to 1,647 s each on 16 vCPUs (AMD EPYC).", "r²SCAN relaxation of the stack in our DFT code, 10 runs (224 atoms): 97 to 243 s each on 16 vCPUs (AMD EPYC, Intel Xeon)."]}